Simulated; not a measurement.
{"formula": "YInF6", "space_group": "Fm-3m", "property": "point defect", "of": {"defect": "F vacancy"}, "method": {"name": "DD-RSH-CAM supercell at one k-point, with the atoms held where r²SCAN left them after a search in PBEsol, and corrected for its size", "program": "VASP 6.6.1, with our DFT code for the band gap and the permittivities, and pydefect 0.10.1 for the correction", "known_error": "Seven anion vacancies' levels were 0.2 eV from measured ones on average."}, "notes": ["Charges from +1 to −1 were calculated, in a supercell of 48 atoms whose images lie 10.4 Å apart. There, at one mean-value k-point, away from Γ, VASP relaxed eight defect structures with PBEsol, and then, with r²SCAN, the best at each charge that the defect held. A relaxation stops, often at its first step in the second functional, once it is predicted to gain under 4 meV more in the first or 8 meV in the second, and that gain is counted. One that runs out of steps may have up to 50 meV left. The size correction (after Kumagai and Oba) uses a static permittivity of 5.5.", "Only the nearest neighbours are listed, so longer bonds may be left out.", "In our tests on seven alkali halides, DD-RSH-CAM's gap was within 0.45 eV of the measured one in five, and 0.8 and 1.3 eV too wide in the two fluorides. So this gap may be too wide, and levels may lie nearer one edge or both than is given.", "The remaining notes are on the crystal's structure and ground state.", "The gap of a halide in r²SCAN is typically 25 to 35% too narrow, by our tests."], "caution": "Some of these results are doubtful; see the notes after them.", "structure": {"cell": {"a": 8.488}, "sites": [["Y", "4a", 0, 0, 0], ["In", "4b", 0.5, 0.5, 0.5], ["F", "24e", 0.2558, 0, 0]], "relaxed_in": "r²SCAN", "starting_structure": "a calculated one from the Alexandria database"}, "values": {"host_band_gap_eV": 13.28, "stable_charges": [1, 0, -1], "transition_levels": [{"charges": "+1/0", "above_valence_band_eV": 9.43, "below_conduction_band_eV": 3.85}, {"charges": "0/-1", "above_valence_band_eV": 10.13, "below_conduction_band_eV": 3.15}]}, "ground_state": {"method": "r²SCAN", "program": "our DFT code", "energy_above_hull_meV_per_atom": 53, "magnetic_order": "none"}, "notes_on_the_results": {"notes": ["VASP then ran DD-RSH-CAM on three of the defect's structures and on the perfect cell, with the atoms held. Those are the states that were stable in r²SCAN or might become so, and the hybrid hasn't tested any other charge. The valence-band top is the perfect cell's highest level, moved by r²SCAN's step from its k-point to the true top, and the gap of 13.3 eV is DD-RSH-CAM's by our DFT code. DD-RSH-CAM's share of exact exchange falls from 100% at short range to 52% at long range, which is the inverse of the crystal's electronic permittivity, and is half way between at 0.4 Å.", "As the Fermi level rises through the gap, the defect's charge goes from +1 to 0, then −1. (+1/0) lies 9.43 eV above the valence-band top and 3.85 eV below the conduction-band bottom. (0/−1) lies 10.13 eV above the valence-band top and 3.15 eV below the conduction-band bottom.", "Counting from the valence-band top, the study from r²SCAN's energies, in HSE06's gap of 8.3 eV, has (+1/0) at 5.89 eV; (0/−1) at 6.29 eV. That puts (+1/0) 2.41 eV and (0/−1) 2.00 eV below HSE06's conduction-band bottom.", "At a charge of +1, its nearest In (at first 2.07 Å away) moves about 0.15 Å outwards, and its nearest Y (at first 2.17 Å away) moves about 0.15 Å outwards. At a charge of 0, with one unpaired electron and 69% of the atoms' spin on one In, its nearest In (at first 2.07 Å away) moves about 0.3 Å inwards, and its nearest Y (at first 2.17 Å away) moves about 0.15 Å outwards. At a charge of −1, one In atom nearby moves 1.0 Å towards the site, and then has 4 F at 2.27 Å.", "At a charge of 0, DD-RSH-CAM leaves a force of 0.8 eV/Å, net of any in the perfect cell, on an atom, so that state might gain up to some tenths of an eV by relaxing."]}, "run_times": {"this_property": ["Our DFT code, r²SCAN DFPT permittivity and Born charges with their ground state (8 atoms, 4×4×4 k-mesh, further k-points of its own for the field's response): 16 s on 4 vCPUs (AMD EPYC).", "Our DFT code, RPA@r²SCAN dielectric matrix at one q-point with its ground state (8 atoms, 4 k-points, 638 empty bands, 150 eV screening cutoff): 6 s on 16 vCPUs (Intel Xeon).", "Our DFT code, DD-RSH-CAM single point (8 atoms, 3×3×3 k-mesh): 10 s on 16 vCPUs (Intel Xeon).", "Our DFT code, r²SCAN single point (8 atoms, 4×4×4 k-mesh): 7 s on 4 vCPUs (Intel Xeon).", "Our DFT code, HSE06 single point (8 atoms, 3×3×3 k-mesh): 4 s on 16 vCPUs (AMD EPYC).", "Our DFT code, r²SCAN single point with band energies (8 atoms, 5×5×5 k-mesh, bands at 4 k-points): 8 s on 4 vCPUs (Intel Xeon).", "Our DFT code, r²SCAN DFPT Γ-point phonons, permittivity and Born charges with their ground state (8 atoms, 4×4×4 k-mesh, further k-points of its own for the field's response): 26 s on 4 vCPUs (AMD EPYC).", "pydefect, finite-size charge corrections, 9 runs: 2 to 3 s each on 4 vCPUs, summing to 22 s.", "Its runs, timed or not, include those on the perfect crystal, and the semilocal search for the defect's structures."]}}